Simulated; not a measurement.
{"formula": "Pu2Ni2Sn", "space_group": "P4/mbm", "property": "Mössbauer parameters", "of": {"nucleus": "119Sn"}, "method": {"name": "r²SCAN", "program": "dft", "known_error": "In our tests its isomer shifts missed 27 measured ones by 0.12 mm/s on average, and its splittings were typically a quarter off, and too large for tin(II)."}, "notes": ["The parameters are for atoms at rest. Velocities are for the γ ray of 23.87 keV. The splitting has the sign of eQVzz, for the excited level's tabulated quadrupole moment Q of −132 mb (Stone, IAEA, INDC(NDS)-0833, 2021).", "The hyperfine field rests on the calculated magnetic order, leaves out its orbital and dipolar parts, and isn't given as a value. At Sb in Pd₂MnSb it was 15% too large (Phys. Rev. C 13, OSTI 7362589).", "The isomer shift is against CaSnO₃ or SnO₂, from the density at the nucleus by a straight line that is fitted to the measured shifts of 27 sites. How well it ranks similar crystals hasn't been tested.", "Spin–orbit coupling is left out, which can move the gradients at and beside Pu and Sn. In our tests it moved some heavy elements' by next to nothing, and Bi's in Bi₂Se₃ by over half.", "The gradients are those of the magnetic state, whose order, uneven filling of the orbitals or slight distortion can give a site a gradient or an asymmetry that the structure's symmetry forbids.", "A range runs over a site's atoms, which the magnetic state makes differ.", "The remaining notes are on the crystal's structure and ground state.", "A partly filled 5f shell has several states in r²SCAN, and a calculation can end in one that is up to 0.1 eV per atom above the lowest, with another gap and another ranking of the magnetic orders. In our tests, r²SCAN's volumes for metals with moments on plutonium ran from 6% too small to 10% too large.", "The ground state's moments on plutonium are the spins alone, without the orbital moments that spin–orbit coupling brings. The real moments on plutonium, and their order, may be quite different, and in many such metals they vanish.", "DFT can miss strong correlation in the 5f bands of plutonium, so the real states at the Fermi level may be quite different.", "r²SCAN can give a metal moments that are too large, or that the real one lacks, and can choose the wrong order."], "caution": "The crystal's structure or ground state is in some doubt; see the notes after the results.", "values": {"sites": {"Sn": {"isomer_shift_mm_per_s": {"from": 1.83, "to": 1.86}, "quadrupole_splitting_mm_per_s": {"from": -0.53, "to": -0.47}, "Vzz_1e21_V_per_m2": {"from": 5.62, "to": 6.33}, "asymmetry": 0, "Vzz_axis": "along c", "contact_hyperfine_field_T": null}}}, "structure": {"cell": {"a": 7.341, "c": 3.679}, "sites": [["Pu", "4g", 0.1785, 0.6785, 0], ["Ni", "4h", 0.3787, 0.8787, 0.5], ["Sn", "2b", 0, 0, 0.5]], "relaxed_in": "r²SCAN", "starting_structure": "a calculated one from the Materials Project"}, "ground_state": {"method": "r²SCAN", "program": "dft", "energy_above_hull_meV_per_atom": 33, "magnetic_order": "antiferromagnetic"}, "notes_on_the_results": {"notes": ["At Sn the calculation gives a contact hyperfine field of zero.", "By Löwdin's projections, Sn's valence shell holds 1.19 s and 2.62 p electrons, of which the p orbital along the axis of Vzz holds 0.81 electrons, and the two across it 0.90 each on average. These counts move charge from anions to cations, so they compare only between sites with like neighbours, and to about 0.03 electron. In our tests an imbalance of under 0.2 electron followed the gradient poorly. In a few test crystals an s electron was worth about +3.6 mm/s of shift, and a p electron −0.4.", "The remaining notes are on the crystal's structure and ground state.", "Learned potentials relaxed some other structures of this formula and put them higher, and DFT didn't calculate them, so one may still be lower.", "In its magnetic order, a distortion shifts atoms by up to 0.03 Å, which is averaged out in the structure that is given."]}, "run_times": {"this_property": ["r²SCAN single point with electric field gradients, 2 runs (20 atoms, spin-polarised): 1.7 min (256 k-points) and 2.1 min (500 k-points) on 16 vCPUs (AMD EPYC).", "r²SCAN single point (20 atoms, 256 k-points, spin-polarised): 1.9 min on 16 vCPUs (AMD EPYC).", "Together these used 90 vCPU-minutes."]}}